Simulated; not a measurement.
{"formula": "Mg4ZnSe5", "space_group": "R3m", "property": "point defect", "of": {"defect": "Mg vacancy", "site": ["Mg", "3a", 0, 0, 0.4011]}, "method": {"name": "HSE06 supercell at one k-point, with the atoms held where r²SCAN+rVV10 left them after a search in PBEsol, and corrected for its size", "program": "VASP 6.6.1, with our DFT code for the band gap and the permittivities, and pydefect 0.10.1 for the correction", "known_error": "This sort of defect wasn't checked systematically, but donors' levels deeper than 0.1 eV were 0.3 eV from measured ones on average, and anion vacancies' 0.5 eV; it binds localised holes less deeply than our study in r²SCAN, by up to 2 eV in the widest gaps."}, "notes": ["Charges from +4 to −2 were calculated, in a supercell of 70 atoms whose images lie 11.0 Å apart. There, at one mean-value k-point, away from Γ, VASP relaxed 38 defect structures with PBEsol, and then, with r²SCAN+rVV10, the best at each charge that the defect held. A relaxation stops, often at its first step in the second functional, once it is predicted to gain under 4 meV more in the first or 8 meV in the second, and that gain is counted. One that runs out of steps may have up to 50 meV left. The size correction (after Kumagai and Oba) uses a static permittivity of 7.0 to 7.3 by axis. Of three sites it is on the one that is lowest at a charge of −2, by 0.02 and 0.09 eV in PBEsol. Its other charges were started only there, and on another site its levels may differ. Of the four sites that Mg has, only three were calculated.", "At a charge of 0 or above, the vacancy's holes can bond the anions around it in many ways. So further starting structures brought those anions together, or moved one towards the empty site. The most promising new structures, if any, were also relaxed in r²SCAN+rVV10, and count where it finds them clearly lower. A still lower one isn't ruled out.", "The remaining notes are on the crystal's structure and ground state.", "The gap in r²SCAN+rVV10 is typically 20 to 30% too narrow, by our tests."], "caution": "Some of these results are doubtful; see the notes after them.", "structure": {"cell": {"a": 4.146, "c": 50.966}, "sites": [["Mg", "3a", 0, 0, 0], ["Mg", "3a", 0, 0, 0.1979], ["Mg", "3a", 0, 0, 0.4011], ["Mg", "3a", 0, 0, 0.5989], ["Zn", "3a", 0, 0, 0.7994], ["Se", "3a", 0, 0, 0.1475], ["Se", "3a", 0, 0, 0.3508], ["Se", "3a", 0, 0, 0.5486], ["Se", "3a", 0, 0, 0.7514], ["Se", "3a", 0, 0, 0.9497]], "relaxed_in": "r²SCAN+rVV10", "starting_structure": "a calculated one from the Alexandria database"}, "values": {"host_band_gap_eV": 3.05, "stable_charges": null, "transition_levels": [{"charges": "+2/-1", "above_valence_band_eV": null, "below_conduction_band_eV": null}, {"charges": "-1/-2", "above_valence_band_eV": 1.39, "below_conduction_band_eV": 1.66}]}, "ground_state": {"method": "r²SCAN+rVV10", "program": "our DFT code", "energy_above_hull_meV_per_atom": 30, "magnetic_order": "none"}, "notes_on_the_results": {"notes": ["VASP then ran HSE06 on five of the defect's structures and on the perfect cell, with the atoms held. Those are the states that were stable in r²SCAN or might become so, and the hybrid hasn't tested any other charge. The valence-band top is the perfect cell's highest level, moved by r²SCAN's step from its k-point to the true top, and the gap of 3.0 eV is HSE06's by our DFT code.", "As the Fermi level rises through the gap, the defect's charge seems to go from +2 to −1, then −2. (+2/−1) isn't settled: at a charge of 0, a further hole may well be held like the one before it, but this method can't show by how much. The charge of +2 may not be stable at all, since the state at a charge of 0 may lie lower. (−1/−2) lies 1.39 eV above the valence-band top and 1.66 eV below the conduction-band bottom.", "Counting from the valence-band top, the study from r²SCAN+rVV10's energies, in the same gap, has (+2/−1) unsettled at 0.64 eV; (−1/−2) at 1.83 eV. That study's energy at a charge of −1 isn't plain r²SCAN's, whose self-interaction tends to spread a carrier. The trapped hole's energy is taken from its orbital, as calculated in the same structure without that carrier. Not all of that study's levels are settled.", "At a charge of −2, its 4 nearest Se (at first 2.55 Å away) move about 0.15 Å inwards. At a charge of −1, with one unpaired electron and 70% of the atoms' spin on one Se, its 4 nearest Se (at first 2.55 Å away) move by up to 0.2 Å outwards and 0.2 Å inwards. At a charge of +2, one Se atom nearby moves 3.2 Å, into the empty site, and then has 3 Se at 2.60 Å.", "With self-interaction taken out, the study in r²SCAN traps a hole 1.83 eV from the valence-band top, at a charge of −1. Methods can differ by half an eV or more on such a carrier, even on one structure.", "These further numbers aren't settled. By HSE06's own states, at +3, +2, −1 and −2, (+2/−1) lies 0.92 eV above the valence-band top.", "At a charge of +2 it has in effect become Se on Mg's site beside a vacancy of Se. No barrier to that change was calculated, so a plain vacancy may persist, with other levels. Only the nearest neighbours are listed, so longer bonds may be left out.", "HSE06 often makes so wide a gap too narrow, by a few tenths of an eV or, in the widest, by over 2 eV, so levels may lie further from one edge or both than is given, and one just inside the true gap may be missed."]}, "run_times": {"this_property": ["Our DFT code, r²SCAN single point, 2 runs (10 atoms): 6 s (49 k-points) and 10 s (196 k-points) on 4 vCPUs (AMD EPYC 9R45).", "Our DFT code, r²SCAN single point with band energies, 3 runs (10 atoms): from 6 s (49 k-points, bands at 3 k-points) to 13 s (49 k-points, bands at 28 k-points) on 4 vCPUs, summing to 28 s.", "Our DFT code, HSE06 single point (10 atoms, 49 k-points): 31 s on 16 vCPUs (Intel Xeon).", "Our DFT code, r²SCAN DFPT Γ-point phonons, permittivity and Born charges with their ground state (10 atoms, 100 k-points, further k-points of its own for the field's response): 3.6 min on 4 vCPUs (Intel Xeon).", "pydefect, finite-size charge corrections, 50 runs: 1 to 3 s each on 4 vCPUs, summing to 93 s.", "Its runs, timed or not, include those on the perfect crystal, and the semilocal search for the defect's structures."]}}